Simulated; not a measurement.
{"series": "β-hydride elimination, as the top layers change (reaction: AsHC(CH₃)₃* → AsH₂* + CH₂C(CH₃)₂(g); crystal: Si; face: (001)-2×1; cover of the other sites: H; site: the two atoms of one dimer; other atom's group: H)", "what_changes": "the top layers", "about": "These values are gathered from the members' own records, and the series may have further members that aren't given here. A pair of members is compared in the methods that have both. The methods disagree on it if two put it in opposite orders, each by more than any stated margin, and it's otherwise too close to tell if one is within that margin. Signs are counted likewise. A percentage is null where the mean size is within the margin. Agreement between methods doesn't show that they're right.", "quantities": [{"quantity": "the barrier from the lowest earlier minimum on the surface to the saddle, in eV", "methods_and_checks": ["Plane-wave PAW DFT on slabs in the DFT code, with no zero-point terms. A learned potential proposed the structures, r²SCAN+rVV10 converged them, and any other method is a single point on those. Too few measurements were found to check this sort of step. Against 2 barriers to ethylene's leaving from ethyl groups on Si(001), with and without Ge, with zero-point terms added and the lowest of our mechanisms for each, r²SCAN+rVV10 was off by 0.06 eV on average (3% of their mean size), and too high in 1. On the same structures the error was 0.17 eV (9%) in HSE06-D3(BJ), 0.16 eV (8%) in rev-vdW-DF2, 0.59 eV (31%) in RPBE. Both references rest on desorption peaks with an assumed prefactor, and are uncertain by about 15%. RPBE has no dispersion term, so can put a state that dispersion binds, as it does a large adsorbed molecule, far too high. The methods' agreement is therefore also counted without it. A value “on a cluster” is a hybrid's on the slab, corrected to the named method on a cluster that is cut from it, and so isn't independent of that hybrid's."], "members": [{"member": "the crystal's own, at the two atoms of one dimer (Si–AsHC(CH₃)₃ and Si–H)", "note": "Its own record lists a doubt. Its saddle is very loose, or another motion's. The program warned of one of its states in rev-vdW-DF2 and RPBE.", "r²SCAN+rVV10": 2.15, "HSE06-D3(BJ)": 2.26, "rev-vdW-DF2": 2.22, "RPBE": 1.68}, {"member": "with its top layer of Ge, at the two atoms of one dimer (Ge–AsHC(CH₃)₃ and Ge–H)", "note": "Its own record lists a doubt.", "r²SCAN+rVV10": 2.21, "HSE06-D3(BJ)": 2.42, "rev-vdW-DF2": 2.07, "RPBE": 1.78, "ωB97M-V": 2.74}], "agreement": {"margin": 0.03, "all methods but RPBE": {"on_each_member's_sign": {"agree": 2, "disagree": 0}, "on_each_pair's_order": {"agree": 0, "disagree": 1}}, "all methods": {"on_each_member's_sign": {"agree": 2, "disagree": 0}, "on_each_pair's_order": {"agree": 0, "disagree": 1}}, "HSE06-D3(BJ) against r²SCAN+rVV10": {"on_each_member's_sign": {"agree": 2, "disagree": 0}, "on_each_pair's_order": {"agree": 1, "disagree": 0}, "mean_difference": 0.16, "mean_absolute_difference_as_percent_of_the_mean_size": 7.3, "mean_absolute_difference_in_changes_between_members_as_percent_of_their_mean_size": 166.7}, "rev-vdW-DF2 against r²SCAN+rVV10": {"on_each_member's_sign": {"agree": 2, "disagree": 0}, "on_each_pair's_order": {"agree": 0, "disagree": 1}, "mean_difference": -0.035, "mean_absolute_difference_as_percent_of_the_mean_size": 4.8, "mean_absolute_difference_in_changes_between_members_as_percent_of_their_mean_size": 350.0}, "RPBE against r²SCAN+rVV10": {"on_each_member's_sign": {"agree": 2, "disagree": 0}, "on_each_pair's_order": {"agree": 1, "disagree": 0}, "mean_difference": -0.45, "mean_absolute_difference_as_percent_of_the_mean_size": 20.6, "mean_absolute_difference_in_changes_between_members_as_percent_of_their_mean_size": 66.7}}}, {"quantity": "the largest rise on the whole way from the reactants to the products, any desorption included, in eV", "methods_and_checks": ["Plane-wave PAW DFT on slabs in the DFT code, with no zero-point terms. A learned potential proposed the structures, r²SCAN+rVV10 converged them, and any other method is a single point on those. Too few measurements were found to check this sort of step. Against 2 barriers to ethylene's leaving from ethyl groups on Si(001), with and without Ge, with zero-point terms added and the lowest of our mechanisms for each, r²SCAN+rVV10 was off by 0.06 eV on average (3% of their mean size), and too high in 1. On the same structures the error was 0.17 eV (9%) in HSE06-D3(BJ), 0.16 eV (8%) in rev-vdW-DF2, 0.59 eV (31%) in RPBE. Both references rest on desorption peaks with an assumed prefactor, and are uncertain by about 15%. RPBE has no dispersion term, so can put a state that dispersion binds, as it does a large adsorbed molecule, far too high. The methods' agreement is therefore also counted without it. A value “on a cluster” is a hybrid's on the slab, corrected to the named method on a cluster that is cut from it, and so isn't independent of that hybrid's."], "members": [{"member": "the crystal's own, at the two atoms of one dimer (Si–AsHC(CH₃)₃ and Si–H)", "note": "Its own record lists a doubt. Its saddle is very loose, or another motion's. The program warned of one of its states in rev-vdW-DF2 and RPBE.", "r²SCAN+rVV10": 2.15, "HSE06-D3(BJ)": 2.26, "rev-vdW-DF2": 2.22, "RPBE": 1.68}, {"member": "with its top layer of Ge, at the two atoms of one dimer (Ge–AsHC(CH₃)₃ and Ge–H)", "note": "Its own record lists a doubt.", "r²SCAN+rVV10": 2.21, "HSE06-D3(BJ)": 2.42, "rev-vdW-DF2": 2.07, "RPBE": 1.78, "ωB97M-V": 2.74}], "agreement": {"margin": 0.03, "all methods but RPBE": {"on_each_member's_sign": {"agree": 2, "disagree": 0}, "on_each_pair's_order": {"agree": 0, "disagree": 1}}, "all methods": {"on_each_member's_sign": {"agree": 2, "disagree": 0}, "on_each_pair's_order": {"agree": 0, "disagree": 1}}, "HSE06-D3(BJ) against r²SCAN+rVV10": {"on_each_member's_sign": {"agree": 2, "disagree": 0}, "on_each_pair's_order": {"agree": 1, "disagree": 0}, "mean_difference": 0.16, "mean_absolute_difference_as_percent_of_the_mean_size": 7.3, "mean_absolute_difference_in_changes_between_members_as_percent_of_their_mean_size": 166.7}, "rev-vdW-DF2 against r²SCAN+rVV10": {"on_each_member's_sign": {"agree": 2, "disagree": 0}, "on_each_pair's_order": {"agree": 0, "disagree": 1}, "mean_difference": -0.035, "mean_absolute_difference_as_percent_of_the_mean_size": 4.8, "mean_absolute_difference_in_changes_between_members_as_percent_of_their_mean_size": 350.0}, "RPBE against r²SCAN+rVV10": {"on_each_member's_sign": {"agree": 2, "disagree": 0}, "on_each_pair's_order": {"agree": 1, "disagree": 0}, "mean_difference": -0.45, "mean_absolute_difference_as_percent_of_the_mean_size": 20.6, "mean_absolute_difference_in_changes_between_members_as_percent_of_their_mean_size": 66.7}}}, {"quantity": "the reaction energy, in eV", "methods_and_checks": ["Plane-wave PAW DFT on slabs in the DFT code, with no zero-point terms. A learned potential proposed the structures, r²SCAN+rVV10 converged them, and any other method is a single point on those. Too few measurements were found to check this sort of step. Against 2 barriers to ethylene's leaving from ethyl groups on Si(001), with and without Ge, with zero-point terms added and the lowest of our mechanisms for each, r²SCAN+rVV10 was off by 0.06 eV on average (3% of their mean size), and too high in 1. On the same structures the error was 0.17 eV (9%) in HSE06-D3(BJ), 0.16 eV (8%) in rev-vdW-DF2, 0.59 eV (31%) in RPBE. Both references rest on desorption peaks with an assumed prefactor, and are uncertain by about 15%. RPBE has no dispersion term, so can put a state that dispersion binds, as it does a large adsorbed molecule, far too high. The methods' agreement is therefore also counted without it. A value “on a cluster” is a hybrid's on the slab, corrected to the named method on a cluster that is cut from it, and so isn't independent of that hybrid's."], "members": [{"member": "the crystal's own, at the two atoms of one dimer (Si–AsHC(CH₃)₃ and Si–H)", "note": "Its own record lists a doubt.", "r²SCAN+rVV10": 1.14, "CCSD(T) on a cluster": 1.14, "HSE06-D3(BJ)": 1.21, "rev-vdW-DF2": 1.05, "RPBE": 0.2, "ωB97M-V on a cluster": 1.13}, {"member": "with its top layer of Ge, at the two atoms of one dimer (Ge–AsHC(CH₃)₃ and Ge–H)", "note": "Its own record lists a doubt.", "r²SCAN+rVV10": 1.17, "CCSD(T) on a cluster": 1.19, "HSE06-D3(BJ)": 1.24, "rev-vdW-DF2": 1.08, "RPBE": 0.41, "ωB97M-V": 1.17}], "agreement": {"margin": 0.03, "all methods but CCSD(T) on a cluster and RPBE and ωB97M-V on a cluster": {"on_each_member's_sign": {"agree": 2, "disagree": 0}, "on_each_pair's_order": {"agree": 0, "disagree": 0, "too_close_to_tell": 1}}, "all methods": {"on_each_member's_sign": {"agree": 2, "disagree": 0}, "on_each_pair's_order": {"agree": 0, "disagree": 0, "too_close_to_tell": 1}}, "HSE06-D3(BJ) against r²SCAN+rVV10": {"on_each_member's_sign": {"agree": 2, "disagree": 0}, "on_each_pair's_order": {"agree": 0, "disagree": 0, "too_close_to_tell": 1}, "mean_difference": 0.07, "mean_absolute_difference_as_percent_of_the_mean_size": 6.1, "mean_absolute_difference_in_changes_between_members_as_percent_of_their_mean_size": 0.0}, "rev-vdW-DF2 against r²SCAN+rVV10": {"on_each_member's_sign": {"agree": 2, "disagree": 0}, "on_each_pair's_order": {"agree": 0, "disagree": 0, "too_close_to_tell": 1}, "mean_difference": -0.09, "mean_absolute_difference_as_percent_of_the_mean_size": 7.8, "mean_absolute_difference_in_changes_between_members_as_percent_of_their_mean_size": 0.0}, "CCSD(T) on a cluster against r²SCAN+rVV10": {"on_each_member's_sign": {"agree": 2, "disagree": 0}, "on_each_pair's_order": {"agree": 0, "disagree": 0, "too_close_to_tell": 1}, "mean_difference": 0.01, "mean_absolute_difference_as_percent_of_the_mean_size": 0.9, "mean_absolute_difference_in_changes_between_members_as_percent_of_their_mean_size": 66.7}, "RPBE against r²SCAN+rVV10": {"on_each_member's_sign": {"agree": 2, "disagree": 0}, "on_each_pair's_order": {"agree": 0, "disagree": 0, "too_close_to_tell": 1}, "mean_difference": -0.85, "mean_absolute_difference_as_percent_of_the_mean_size": 73.6, "mean_absolute_difference_in_changes_between_members_as_percent_of_their_mean_size": 600.0}}}]}